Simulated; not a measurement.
{"material": "amorphous SiO₂/largely crystalline HfO₂ with an oxide layer of 75% B and 25% La", "family": "dipole layers between amorphous silica and largely crystalline hafnia", "design": {"dopant": "B", "codopant": "La", "share": 25}, "added_cations_1e14_per_cm2": {"B": 5.44, "La": 1.81}, "method": "Learned potentials made this structure. NEP89 quenched the two films, and PET-MAD relaxed them, and then, with every mass set to 25 u, melted the middle of the stack at 5000 K, held it at 3200 K for 4.5 ps, cooled it to 1400 K in 9 ps and then to 100 K, and relaxed it. r²SCAN at 500 eV (PAW, Γ point, dipole correction) then relaxed it for up to 12 steps, towards 0.12 eV/Å. Atoms tagged 0 stayed where the potentials put them, and those tagged 2 moved as one body. The undoped stacks' and crystalline oxides' values were calculated beforehand in the DFT code, with the same PAW files. A threshold shift is the vacuum step of a blank, which is the same stack with a layer of HfO₂, less this stack's.", "check_against_measurements": "This method missed its check: for six elements, differences between mean shifts were 0.32 V off, where 0.25 was allowed and predicting no change gives 0.44. That supports a large change's direction, and not its size. The other quantities are unchecked.", "limits": "There is no silicon channel, gate metal or fixed charge, and the layer was put at the interface by hand. The potentials have no explicit long-range electrostatics. PET-MAD's energies favour large dipoles more than r²SCAN's do, so it probably exaggerates differences between layers. The slab's free faces can set its gap. The melt's height is fixed by an assumed volume for each oxide, which the added thickness mostly repeats.", "note": "This is one small glass. Its step scatters from glass to glass by 0.6 to 1.2 V, depending on the layer, so only the mean of many is a prediction. A state's shares are as the DFT code divides it among the atoms, and another division would give other shares.", "zero_of_the_shifts": "The blank only adds HfO₂ to HfO₂, which should shift nothing, yet its vacuum step lies 0.26 ± 0.05 V from that of the stack with no layer, for an unknown cause. So the zero of these shifts is unsure by about that much, and those from the blank were mostly more negative than the measured ones.", "threshold_shift_of_all_cells_V": {"mean": -0.348, "standard_error": 0.078, "cells": 126, "mean_from_the_stack_with_no_layer": -0.085}, "r2SCAN": {"vacuum_step_hafnia_less_silica_eV": -1.763, "slab_gap_eV": 3.932, "highest_filled_state_shares": {"O": 0.92, "Si": 0.0, "Hf": 0.01, "La": 0.03, "B": 0.03}, "lowest_empty_state_shares": {"O": 0.39, "Si": 0.0, "Hf": 0.6, "La": 0.0, "B": 0.0}, "threshold_shift_V": -0.132, "largest_force_left_eV_per_angstrom": 0.076, "dopants": {"B": {"effective_coordination_number": 3.14, "oxygen_bond_angstrom": 1.39, "share_of_its_oxygens_on_Si": 0.39, "share_of_its_oxygens_on_Hf": 0.5}, "La": {"effective_coordination_number": 3.99, "oxygen_bond_angstrom": 2.343, "share_of_its_oxygens_on_Si": 0.62, "share_of_its_oxygens_on_Hf": 0.38}}, "Si_O_Si_bridges": 40, "oxygens_on_one_Si": 16, "O_O_bonds": 0}, "structure_from_the_learned_potentials": {"cell_angstrom": [10.5, 10.5, 29.0], "elements": "O O O O Si Si O Si Si Si Si O O Si O O O O Si O O O Si O O O Si Si O Si Si Si Si O O O O Si O O O Si O Si O O O O Si O O O O O O Si Si O Si O O O O O Si O O O O Si O O Hf O O O O O O O O O O O O O O Hf O Hf O Hf O O Hf O O O O O Hf Hf O Hf O O O O O Hf O Hf Hf Hf O Hf O Hf O Hf O O O O O O Hf Hf Hf O Hf O O O Hf Hf Hf O O O O Hf Hf O O O O O O La O O O B O B B O B O La B O B", "tags": "11100110101111110100100100100100010101110111101110000011010011101010010111211112112221122211221212112121222222211222121212121112221211212112111211111111111111111111", "positions_angstrom": [[1.39, 8.028, 15.21], [9.544, 6.913, 15.155], [8.984, 5.782, 11.844], [1.158, 9.436, 7.362], [10.282, 9.322, 8.168], [7.417, 5.74, 12.292], [3.48, 9.657, 15.392], [3.871, 9.848, 6.676], [0.577, 6.648, 14.807], [7.702, 5.45, 6.627], [4.039, 0.132, 9.584], [4.06, 7.003, 10.873], [0.692, 6.569, 10.546], [8.395, 4.059, 16.302], [2.941, 8.23, 13.094], [8.494, 2.025, 12.822], [6.388, 6.367, 6.428], [1.956, 2.13, 12.326], [8.786, 3.986, 9.02], [4.925, 8.612, 6.506], [10.268, 4.565, 9.18], [4.45, 1.598, 8.997], [5.206, 7.167, 7.189], [8.134, 10.21, 10.947], [5.641, 7.363, 8.754], [8.546, 9.056, 5.588], [4.166, 7.387, 12.436], [4.771, 2.083, 7.484], [7.656, 3.997, 5.893], [1.081, 5.129, 9.887], [1.164, 9.407, 5.75], [3.706, 4.853, 8.084], [9.131, 0.048, 5.991], [4.808, 4.97, 9.302], [3.899, 6.18, 7.148], [8.268, 3.459, 10.423], [9.299, 10.493, 7.62], [7.614, 2.884, 11.789], [5.41, 10.135, 10.373], [4.392, 6.004, 13.282], [9.624, 7.906, 7.707], [9.658, 9.656, 11.144], [0.671, 6.473, 13.182], [6.614, 0.241, 11.305], [2.818, 0.088, 10.681], [0.422, 7.996, 5.342], [0.271, 0.095, 11.899], [6.545, 6.223, 10.999], [5.3, 6.37, 9.995], [3.931, 3.467, 7.252], [6.352, 2.299, 7.352], [4.395, 0.877, 6.441], [0.125, 0.099, 5.284], [2.744, 9.601, 5.491], [7.623, 5.519, 16.306], [1.545, 0.888, 11.286], [9.46, 7.758, 6.072], [9.628, 8.266, 11.94], [7.792, 2.586, 6.698], [8.871, 6.288, 5.852], [7.021, 4.184, 12.572], [6.475, 1.844, 11.231], [7.208, 6.663, 13.597], [8.246, 1.367, 5.709], [2.897, 8.318, 14.735], [8.867, 2.793, 7.91], [1.089, 2.097, 10.243], [2.251, 5.004, 8.783], [7.91, 5.144, 8.233], [10.27, 6.766, 11.888], [3.472, 9.816, 8.264], [10.414, 9.446, 9.737], [5.014, 9.433, 16.712], [5.68, 6.183, 19.496], [1.514, 9.444, 23.713], [7.26, 2.849, 16.379], [1.417, 1.099, 18.576], [5.652, 2.221, 19.541], [1.312, 3.573, 18.512], [6.756, 5.945, 23.716], [3.204, 9.464, 20.082], [6.604, 7.954, 17.19], [1.828, 7.693, 21.896], [9.571, 9.448, 23.663], [9.568, 5.952, 23.67], [9.415, 3.39, 15.262], [0.756, 9.503, 20.197], [5.608, 0.696, 23.284], [4.358, 4.203, 21.703], [8.2, 5.949, 22.194], [0.628, 5.857, 19.941], [4.597, 7.852, 19.605], [4.358, 0.696, 21.698], [7.084, 4.198, 21.9], [7.309, 2.204, 18.336], [7.083, 0.697, 21.9], [4.146, 4.341, 17.642], [4.314, 5.956, 23.661], [6.678, 4.162, 18.617], [9.131, 4.135, 17.802], [5.612, 4.197, 23.288], [4.569, 0.564, 19.6], [7.082, 7.697, 21.902], [4.808, 4.177, 19.431], [1.831, 0.696, 21.896], [9.61, 0.697, 21.71], [9.57, 2.447, 23.665], [6.757, 9.447, 23.716], [1.829, 4.199, 21.89], [2.946, 9.445, 22.18], [4.315, 9.448, 23.653], [1.991, 9.559, 18.388], [7.709, 7.461, 15.336], [0.366, 0.695, 23.291], [9.61, 4.199, 21.711], [5.608, 7.696, 23.288], [8.88, 7.48, 18.053], [0.366, 4.196, 23.291], [4.751, 4.928, 15.386], [0.364, 7.694, 23.294], [1.52, 7.502, 18.723], [1.512, 5.942, 23.714], [6.522, 0.306, 17.37], [1.513, 2.449, 23.707], [5.417, 8.414, 12.58], [3.065, 2.44, 19.916], [7.395, 6.064, 18.381], [2.949, 5.947, 22.182], [8.198, 9.447, 22.192], [4.316, 2.448, 23.652], [10.068, 4.08, 19.651], [6.757, 2.447, 23.712], [6.49, 10.427, 12.954], [8.623, 9.478, 19.925], [8.2, 2.447, 22.19], [8.291, 9.49, 17.678], [2.947, 2.448, 22.178], [5.749, 9.445, 19.588], [8.536, 2.478, 20.002], [9.611, 7.694, 21.71], [8.544, 5.853, 20.032], [10.094, 7.869, 19.634], [10.107, 0.614, 19.642], [4.358, 7.695, 21.7], [1.235, 5.394, 15.547], [8.932, 1.0, 17.922], [1.534, 4.273, 11.211], [3.064, 6.053, 19.933], [0.593, 2.387, 20.304], [1.234, 3.302, 16.174], [3.795, 8.241, 17.834], [8.497, 9.409, 15.696], [3.767, 0.24, 17.824], [1.808, 6.398, 19.476], [6.08, 9.018, 14.818], [1.528, 2.942, 11.273], [4.335, 5.982, 14.659], [3.402, 3.028, 15.835], [4.109, 4.067, 16.272], [3.896, 7.125, 15.294], [8.107, 1.182, 14.816], [1.701, 2.396, 19.306], [10.424, 9.478, 17.97], [5.948, 9.259, 13.483]]}, "structure_after_r2SCAN": {"cell_angstrom": [10.5, 10.5, 29.0], "elements": "O O O O Si Si O Si Si Si Si O O Si O O O O Si O O O Si O O O Si Si O Si Si Si Si O O O O Si O O O Si O Si O O O O Si O O O O O O Si Si O Si O O O O O Si O O O O Si O O Hf O O O O O O O O O O O O O O Hf O Hf O Hf O O Hf O O O O O Hf Hf O Hf O O O O O Hf O Hf Hf Hf O Hf O Hf O Hf O O O O O O Hf Hf Hf O Hf O O O Hf Hf Hf O O O O Hf Hf O O O O O O La O O O B O B B O B O La B O B", "tags": "11100110101111110100100100100100010101110111101110000011010011101010010111211112112221122211221212112121222222211222121212121112221211212112111211111111111111111111", "positions_angstrom": [[1.296, 8.007, 15.16], [9.447, 6.885, 15.093], [8.957, 5.766, 11.814], [1.158, 9.436, 7.362], [10.282, 9.322, 8.168], [7.388, 5.701, 12.241], [3.386, 9.631, 15.196], [3.871, 9.848, 6.676], [0.486, 6.609, 14.803], [7.702, 5.45, 6.627], [4.071, 0.118, 9.567], [3.994, 6.938, 10.778], [0.698, 6.54, 10.565], [8.252, 3.993, 16.17], [2.787, 8.139, 12.965], [8.476, 1.955, 12.774], [6.388, 6.367, 6.428], [1.983, 2.095, 12.318], [8.786, 3.986, 9.02], [4.925, 8.612, 6.506], [10.27, 4.548, 9.199], [4.45, 1.598, 8.997], [5.206, 7.167, 7.189], [8.176, 10.176, 10.908], [5.641, 7.363, 8.754], [8.546, 9.056, 5.588], [4.046, 7.326, 12.336], [4.771, 2.083, 7.484], [7.656, 3.997, 5.893], [1.09, 5.108, 9.892], [1.164, 9.407, 5.75], [3.706, 4.853, 8.084], [9.131, 0.048, 5.991], [4.833, 4.936, 9.268], [3.899, 6.18, 7.148], [8.268, 3.436, 10.413], [9.299, 10.493, 7.62], [7.606, 2.841, 11.759], [5.467, 10.094, 10.28], [4.297, 5.944, 13.176], [9.624, 7.906, 7.707], [9.698, 9.626, 11.139], [0.625, 6.377, 13.19], [6.65, 0.201, 11.228], [2.888, 0.06, 10.704], [0.422, 7.996, 5.342], [0.316, 0.064, 11.888], [6.524, 6.187, 10.956], [5.285, 6.341, 9.96], [3.931, 3.467, 7.252], [6.352, 2.299, 7.352], [4.395, 0.877, 6.441], [0.125, 0.099, 5.284], [2.744, 9.601, 5.491], [7.482, 5.45, 16.17], [1.596, 0.852, 11.276], [9.46, 7.758, 6.072], [9.653, 8.245, 11.955], [7.792, 2.586, 6.698], [8.871, 6.288, 5.852], [7.01, 4.142, 12.539], [6.474, 1.802, 11.191], [7.122, 6.646, 13.515], [8.246, 1.367, 5.709], [2.78, 8.277, 14.6], [8.867, 2.793, 7.91], [1.162, 2.049, 10.215], [2.251, 5.004, 8.783], [7.91, 5.144, 8.233], [10.256, 6.729, 11.888], [3.472, 9.816, 8.264], [10.449, 9.414, 9.734], [4.86, 9.352, 16.576], [5.498, 6.095, 19.345], [1.341, 9.341, 23.557], [7.121, 2.784, 16.239], [1.256, 0.982, 18.455], [5.475, 2.125, 19.395], [1.114, 3.443, 18.365], [6.584, 5.843, 23.56], [3.027, 9.366, 19.924], [6.423, 7.883, 17.069], [1.656, 7.591, 21.741], [9.399, 9.346, 23.508], [9.395, 5.85, 23.515], [9.309, 3.351, 15.16], [0.572, 9.38, 20.065], [5.436, 0.593, 23.129], [4.186, 4.1, 21.547], [8.028, 5.847, 22.038], [0.456, 5.744, 19.781], [4.409, 7.759, 19.438], [4.186, 0.594, 21.542], [6.911, 4.095, 21.744], [7.133, 2.133, 18.2], [6.91, 0.595, 21.744], [3.952, 4.224, 17.497], [4.142, 5.853, 23.506], [6.477, 4.075, 18.462], [8.921, 4.06, 17.694], [5.44, 4.095, 23.132], [4.373, 0.481, 19.436], [6.91, 7.595, 21.747], [4.62, 4.083, 19.282], [1.659, 0.593, 21.74], [9.438, 0.595, 21.554], [9.398, 2.345, 23.509], [6.585, 9.345, 23.56], [1.656, 4.097, 21.735], [2.774, 9.343, 22.024], [4.143, 9.346, 23.497], [1.806, 9.441, 18.233], [7.608, 7.407, 15.26], [0.193, 0.593, 23.135], [9.437, 4.097, 21.555], [5.435, 7.594, 23.133], [8.691, 7.398, 17.9], [0.194, 4.094, 23.136], [4.667, 4.915, 15.307], [0.191, 7.592, 23.139], [1.344, 7.392, 18.561], [1.34, 5.84, 23.558], [6.347, 0.254, 17.226], [1.34, 2.347, 23.552], [5.271, 8.378, 12.492], [2.888, 2.339, 19.765], [7.218, 5.963, 18.25], [2.776, 5.845, 22.027], [8.026, 9.345, 22.036], [4.143, 2.346, 23.496], [9.898, 3.965, 19.511], [6.584, 2.344, 23.556], [6.472, 10.329, 12.857], [8.443, 9.376, 19.786], [8.028, 2.344, 22.035], [8.09, 9.417, 17.598], [2.775, 2.346, 22.022], [5.559, 9.353, 19.391], [8.358, 2.396, 19.861], [9.438, 7.592, 21.554], [8.371, 5.768, 19.885], [9.919, 7.754, 19.482], [9.954, 0.509, 19.51], [4.185, 7.593, 21.544], [1.117, 5.384, 15.605], [8.755, 0.906, 17.806], [1.555, 4.237, 11.202], [2.886, 5.952, 19.774], [0.43, 2.278, 20.184], [1.113, 3.228, 16.014], [3.609, 8.152, 17.67], [8.36, 9.362, 15.618], [3.576, 0.141, 17.668], [1.631, 6.285, 19.308], [5.976, 8.977, 14.717], [1.571, 2.905, 11.253], [4.238, 5.943, 14.549], [3.281, 3.008, 15.588], [3.976, 4.016, 16.115], [3.791, 7.098, 15.163], [7.927, 1.079, 14.738], [1.521, 2.284, 19.168], [10.246, 9.382, 17.849], [5.855, 9.193, 13.38]]}, "run_times": ["melt and quench of 2 cells with the learned potential PET-MAD, 64 runs (164 atoms): 2,804 to 8,060 s each on 4 vCPUs (AMD EPYC, Intel Xeon).", "r²SCAN relaxation, 128 runs (164 atoms): 140 to 1,223 s each on 16 vCPUs (AMD EPYC, Intel Xeon).", "HSE06 single point, 4 runs (164 atoms): 433 to 554 s each on 16 vCPUs (AMD EPYC)."]}